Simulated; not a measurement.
{"formula": "Ba2CoInO5", "space_group": "P2_1", "property": "refractive index and optical absorption", "method": {"name": "r²SCAN+U by independent particles, moved to HSE06's gap, without excitons, local fields, phonons or spin–orbit coupling", "program": "dft", "known_error": "We have no test on magnets, and in our tests on 54 other crystals with direct gaps over 1.2 eV, it missed the refractive index measured below the gap by 3% on average."}, "notes": ["In a magnet one shift for all transitions is crude, and those within an ion's own shell, which colour many such crystals, are missing.", "Spin–orbit coupling, which is left out, may change the gap and this spectrum.", "The onsets share the error of HSE06's gap. In our tests on 44 magnetic insulators of 3d metals, HSE06 missed the measured gap, mostly an edge of absorption, by 0.7 eV on average, and was usually too wide.", "The remaining notes are on the crystal's structure and ground state.", "In our tests on oxides, the gap in r²SCAN with a U missed measured ones by 0.5 eV on average, and was about as often too wide as too narrow.", "r²SCAN+U can choose the wrong magnetic order, or give one to a crystal that really has none.", "With a U, an order of the d orbitals can distort a crystal far more than it really does."], "values": {"refractive_index_at_long_wavelengths": 2.01, "electronic_permittivity": 4.04, "refractive_index_at_589_nm": 2.08, "refractive_index_at_589_nm_by_polarisation": {"at 4° from c": 2.06, "along b": 2.06, "nearly perpendicular to the bc plane": 2.11}, "birefringence_at_long_wavelengths": 0.046, "birefringence_at_589_nm": 0.051, "abbe_number": 17, "onset_of_direct_absorption_at_1_per_μm_eV": 3.36, "onset_above_band_gap_eV": 0.08, "onset_of_direct_absorption_at_10_per_μm_eV": 3.55, "direct_absorption_at_589_nm_per_μm": 0, "efficiency_of_an_ideal_solar_cell_0.5_μm_thick_by_direct_absorption_percent": 2.0}, "structure": {"cell": {"a": 3.455, "b": 10.867, "c": 7.762, "beta": 102.8}, "sites": [["Ba", "2a", 0.1114, 0, 0.2306], ["Ba", "2a", 0.1374, 0.3656, 0.2706], ["Co", "2a", 0.4319, 0.2361, 0.896], ["In", "2a", 0.2123, 0.6589, 0.4162], ["O", "2a", 0.0563, 0.6568, 0.111], ["O", "2a", 0.2873, 0.0305, 0.583], ["O", "2a", 0.3266, 0.2898, 0.6458], ["O", "2a", 0.3484, 0.6785, 0.6932], ["O", "2a", 0.4927, 0.8819, 0.0026]], "relaxed_in": "r²SCAN+U (U = 2.3 eV on Co)", "starting_structure": "a calculated one from the Alexandria database"}, "ground_state": {"method": "r²SCAN+U", "program": "dft", "energy_above_hull_meV_per_atom": 95, "magnetic_order": "antiferromagnetic"}, "notes_on_the_results": {"notes": ["Every transition is moved up by 1.24 eV, which makes the least direct gap 3.30 eV, as in HSE06. That is also its band gap, to within 0.02 eV.", "The transition across r²SCAN+U's least direct gap is forbidden or nearly so: its Kane energy 2|p|²/m is under 0.01 eV. The first transition at that point whose mean Kane energy is 1 eV or more lies 3.05 eV higher.", "The polarisations' onsets lie close together: their spread, from where one reaches 1 per μm to where all do, is 0.01 eV.", "Up to 10 eV, the mean ε₂, smoothed by 0.1 eV, has peaks of 1.8 at 4.0 eV and 3.0 at 6.8 eV.", "The remaining notes are on the crystal's structure and ground state.", "The crystal's relaxation began in space group Cmc2_1 with 18 atoms in the primitive cell, and didn't keep that symmetry.", "The crystal lies 95 meV per atom above another structure of this formula, one from our own calculations in space group Imma."]}, "run_times": {"this_property": ["HSE06 single point with band energies (36 atoms, 12 k-points, bands at 8 k-points, spin-polarised): 1.9 min on 16 vCPUs (AMD EPYC).", "r²SCAN+U single point with independent-particle optics (36 atoms, 72 k-points, 36-point k-mesh for the optics, 337 bands, k·p interpolation between the k-points, spin-polarised): 4.3 min on 16 vCPUs (AMD EPYC).", "r²SCAN+U single point with independent-particle optics (36 atoms, 72 k-points, 1 k-point for the optics, 113 empty bands, spin-polarised): 2.5 min on 16 vCPUs (AMD EPYC).", "Together these used 2.4 vCPU-hours."]}}